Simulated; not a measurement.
{"formula": "ZrGeTe3Se", "space_group": "Cmc2_1", "property": "orbital make-up of the electronic states", "method": {"name": "r²SCAN+rVV10, with Löwdin's projections of the states", "program": "our DFT code", "known_error": "In our tests on 61 crystals, our DFT code and VASP agreed within 0.05 eV on a centre and 1 point on a share nine times in ten, but another choice of orbitals often changes a share by 10 to 60% of itself, and typically moves a centre by 0.1 eV, or by 0.3 for an early metal's d and 0.7 for a metal's p."}, "notes": ["Our DFT code projects the states on free atoms' orbitals, made orthogonal by Löwdin's method, and our own script averages over energy, so counts and shares are approximate.", "A shell's centre is the mean energy of the middle 80% of its filled states, over all its element's atoms, and its marks are the means around their 10% and 90% points. Its count includes its share of the bonds, so a formally empty shell has one too.", "Energies are from the valence-band top, and states are counted down to −17 eV. A shell may have gaps between its marks, so its centre is a mean and needn't be a level. Weight in a distant band can pull a mark far out, and the centre too.", "The shares of the highest filled and the lowest empty state are means over any states that are degenerate with them. Those within 0.3 eV can differ, since a flatter band nearby can outweigh that state.", "The rest of the states lies in shells that aren't named, such as most elements' outer s, or in no orbital, as between the atoms. Most metals' empty p shells aren't projected on, so their neighbours' counts and shares take in part of that weight.", "These states are calculated without spin–orbit coupling, which would split Se 4p and Te 5p."], "caution": "The crystal's structure or ground state is in some doubt; see the notes after the results.", "values": {"filled_shells": {"Zr 4d": {"electrons_per_atom": 3.0, "centre_eV": -2.56, "lower_mark_eV": null, "upper_mark_eV": -0.9}, "Ge 4s": {"electrons_per_atom": 1.6, "centre_eV": -8.05, "lower_mark_eV": -12.7, "upper_mark_eV": -2.6}, "Ge 4p": {"electrons_per_atom": 2.3, "centre_eV": null, "lower_mark_eV": null, "upper_mark_eV": -1.3}, "Te 5s": {"electrons_per_atom": 1.8, "centre_eV": -11.2, "lower_mark_eV": -12.9, "upper_mark_eV": -6.9}, "Te 5p": {"electrons_per_atom": 4.2, "centre_eV": -2.82, "lower_mark_eV": -5.4, "upper_mark_eV": -1.0}, "Se 4p": {"electrons_per_atom": 4.4, "centre_eV": -2.94, "lower_mark_eV": -6.0, "upper_mark_eV": -1.1}}, "shares_within_0.3_eV_of_the_valence_band_top_percent": {"Te 5p": 54, "Zr 4d": 19, "Se 4p": 13, "Ge 4p": 7, "Ge 4s": 3, "Te 5s": 1, "the rest": 2}, "shares_within_0.3_eV_of_the_conduction_band_bottom_percent": {"Zr 4d": 49, "Te 5p": 31, "Ge 4p": 7, "Se 4p": 3, "Ge 4s": 2, "Te 5s": 2, "the rest": 7}, "shares_of_the_highest_filled_state_percent": {"Te 5p": 37, "Se 4p": 23, "Zr 4d": 17, "Ge 4p": 11, "Ge 4s": 8, "Te 5s": 2, "the rest": 3}, "shares_of_the_lowest_empty_state_percent": {"Zr 4d": 55, "Te 5p": 25, "Ge 4p": 7, "Ge 4s": 3, "Se 4p": 2, "Te 5s": 1, "the rest": 7}}, "structure": {"cell": {"a": 3.932, "b": 15.661, "c": 10.97}, "sites": [["Zr", "4a", 0, 0.1539, 0], ["Ge", "4a", 0, 0.2729, 0.2005], ["Te", "4a", 0, 0.2144, 0.4307], ["Te", "4a", 0, 0.4028, 0.6883], ["Te", "4a", 0, 0.4863, 0.4692], ["Se", "4a", 0, 0.129, 0.7401]], "relaxed_in": "r²SCAN+rVV10", "starting_structure": "a calculated one from the Open Quantum Materials Database"}, "ground_state": {"method": "r²SCAN+rVV10", "program": "our DFT code", "energy_above_hull_meV_per_atom": 39, "magnetic_order": "none"}, "notes_on_the_results": {"notes": ["Part of Ge 4p lies far down, among the s bands, which pull its lower mark down to −11.9 eV, and can pull its centre too, which comes out at −4.17 eV, so neither is given as a value.", "Part of Zr 4d lies far down, among the s bands, which pull its lower mark down to −7.8 eV, so that isn't given as a value.", "The remaining notes are on the crystal's structure and ground state.", "In r²SCAN+rVV10, a gap as narrow as this crystal's is often half the real one, or less."]}, "run_times": {"this_property": ["Our DFT code, r²SCAN+rVV10 single point with density of states (12 atoms, 192 k-points, 1,125-point k-mesh for the density of states): 88 s on 16 vCPUs (AMD EPYC)."]}}